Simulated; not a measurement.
{"defect": "Ga in place of Hf", "place": "1.4 Å into the amorphous HfO₂ from interface 1, amorphous In₃GaZn₂O₈ under amorphous HfO₂", "stack": "amorphous HfO₂ on amorphous In₃GaZn₂O₈", "series": ["Ga on the Hf site of amorphous HfO₂ in a stack of amorphous HfO₂ on amorphous In₃GaZn₂O₈, by its depth at interface 1, amorphous In₃GaZn₂O₈ under amorphous HfO₂"], "model": "The clean cell has 260 atoms and is 11.0 × 11.0 Å in the plane. It repeats 14 Å of amorphous In₃GaZn₂O₈ and 12 Å of amorphous HfO₂, with no vacuum. The periodic stack has 14 Å of amorphous In₃GaZn₂O₈ and 12 Å of amorphous HfO₂, with two abrupt interfaces and no hydrogen. Both glasses were melted and quenched together, with walls to keep their cations from mixing, on the learned potential NEP89, and then annealed on the learned potential PET-MAD, while a restraint kept the layers from polarising along the normal. This one was chosen from 8 that r²SCAN relaxed, by their energies, gaps, built-in fields and odd coordinations. It was quenched as InGaZnO₄, and In then replaced half of the Ga, evenly in depth and on the sites with more neighbours. r²SCAN aged it by keeping whichever of 812 local disturbances lowered it, and relaxed its atoms and its period at a fixed area. The glass rearranged on that replacement, with atoms moving by up to 2.3 Å, so a site may have other neighbours than in the InGaZnO₄ stack. The disorder of so small a cell leaves a built-in field of about 0.4 V/nm in the amorphous In₃GaZn₂O₈, in r²SCAN. It is one model of many possible local structures.", "method": "Plane-wave PAW DFT in our DFT code, with waves that fade out about a cutoff of 510 eV and end at 561, the one k-point (¼, ¼, ¼) and 0.01 eV of Gaussian smearing. The meta-GGA r²SCAN and the screened hybrid HSE06 each relaxed all the atoms, at a fixed lattice. The learned potential PET-MAD, which knows no charge, relaxed 44 starts near this site and proposed 14 forms. Rough neutral single points, and then the relaxed states' orbitals, suggested which charges could be stable with the Fermi level between about -0.4 and 3.9 eV on HSE06's scale below. No charge past ±4 was tried, nor past ±2 in a cell that differs from the clean one only by an O atom or an added H. r²SCAN relaxed the likeliest forms, and some that were built by rule, with the charge 0 or −1. In each charge that it held, it also relaxed any new form among the lowest two that another learned potential found from those forms and 32 or more distortions. That search had two rounds, whose starts and forms are counted together, repeats included. The second had more and other distortions, and handed up to twice as many forms to r²SCAN. HSE06 relaxed the lowest of them and further starts, with the charge +1, 0 or −1. Each charge's lowest state was then solved again, in every functional, with a free spin and a search for lower electronic states. A charge counts only if it stays at the defect. Its periodic images are removed by this study's own solution of Komsa and Pasquarello's model, with a Gaussian charge and a fitted dipole between layers of calculated permittivity, lined up at the far atoms. As a check, HSE06 relaxed each state again in a cell of twice the area, without that search. A layer's band edges are calculated apart, in the same functional on a k-mesh, and lined up by the potential at its inner atoms. They are the bulk material's, and lack a thin layer's confinement, though a monolayer's are those of the lone sheet. A crystal's have r²SCAN's shift from spin–orbit coupling, which nothing else has, and a glass's lie in the tails of its bands. No energy has vibrations or temperature.", "known_errors": "Against 10 measured levels of dangling bonds at Si and SiC under SiO₂, HSE06 was 0.58 eV off on average (28% of the gap). That failed our check, as it did no better between like cases than predicting no change. On Si its +1/0 levels were on average 0.31 eV too low (28%), and its 0/−1 levels 0.13 eV too high (12%). On SiC those of a C adatom over a second-layer C, which may not be the measured centre, were 2.01 eV too high (62%). Against 46 measured levels of main-group defects in bulk crystals, placed in the middle of such stacks' channels, HSE06 gave a value for 43, and was 0.13 eV off on average (7% of the gap). That missed our marks, but beat predicting no change between like cases. Against 24 measured levels of transition metals placed likewise, HSE06 was 0.18 eV off on average (13% of the gap). That passed our check. Against 9 measured levels in insulators, which are less surely assigned, HSE06 gave a value for 7, and was 0.54 eV off on average (8% of the insulator's calculated gap), mostly too low. That missed our marks, but beat predicting no change between like cases. Against 36 measured valence offsets at insulators, HSE06 was 0.73 eV off on average (36% of their size), mostly too low. That missed our marks, but beat predicting no change between like cases. HSE06's isotropic hyperfine couplings were a median of 22% from 9 measured ones. That missed our marks, but beat predicting no change between like cases. A 4×4 k-mesh moved r²SCAN's formation energies of seven defects by up to 0.03 eV (about 1%) in a stack on Si that is 12 Å wide, and a Si vacancy's by 0.18 eV (about 5%) in one of 11 Å. The search for forms had one round unless the method says two, and it can miss a lower one, above all in a glass. After one round, a harder search put some charge over 0.1 eV lower in r²SCAN in 18 of 70 random defects, by 0.55 eV on average (19% of those formation energies) and up to 1.3. After two, a third round did so in 8 of 50 others, by 0.47 eV on average (23% of those formation energies) and up to 1.0. A state with fewer than two unpaired electrons had our DFT code's light search for lower electronic states, and its standard one lowered none of 180 such states. In 139 defects, VASP's r²SCAN levels on the same structures differed by 0.02 eV on average (0.8% of the first layer's HSE06 gap).", "notes": ["The defect may have further levels in its own layer's wider gap, since a charge whose orbital lies in the bands of amorphous In₃GaZn₂O₈ can't be kept on it here.", "A level within about 1 eV of an edge of amorphous HfO₂ may be that of a carrier which the glass traps by itself, beside the defect."], "conventions": "Edges, levels and orbitals count from each functional's own valence edge of amorphous In₃GaZn₂O₈, where that layer comes nearest to the defect. A formation energy has the Fermi level there, and exchanges atoms with α-Ga and hcp Hf. A solid element has its r²SCAN structure, a dense k-mesh, and no spin unless it's Cr, Mn, Fe, Co or Ni. A hybrid's energy for a metal is a doubtful zero, as the program often warned there of an unstable state, and its search lowered Co and Ni by 0.1 to 0.3 eV an atom. Atoms keep their numbers in the clean stack. The near atoms' places count from the defect's centre, with z across the layers. Each is at its periodic image nearest that, so a bond may cross the cell's edge. An IAO charge is an atom's charge in our DFT code's intrinsic atomic orbitals. A distortion includes any shift of whole layers against each other, which so small a cell can exaggerate.", "the_site_in_the_clean_stack_in_HSE06": {"atoms": [{"atom": "Hf143", "bonds_angstrom": ["O 2.029", "O 2.042", "O 2.097", "O 2.102", "O 2.187", "O 2.282"], "iao_charge": 1.6}]}, "band_edges_eV": {"HSE06": {"amorphous In₃GaZn₂O₈": {"valence": 0.0, "conduction": 2.26}, "amorphous HfO₂": {"valence": -0.43, "conduction": 5.13}}, "HISS": {"amorphous In₃GaZn₂O₈": {"valence": 0.0, "conduction": 3.19}, "amorphous HfO₂": {"valence": -0.48, "conduction": 5.88}}, "TASK": {"amorphous In₃GaZn₂O₈": {"valence": 0.0, "conduction": 2.07}, "amorphous HfO₂": {"valence": -0.6, "conduction": 4.71}}, "r²SCAN": {"amorphous In₃GaZn₂O₈": {"valence": 0.0, "conduction": 1.18}, "amorphous HfO₂": {"valence": -0.52, "conduction": 3.92}}}, "lowest held charges as the Fermi level rises through the gap of amorphous In₃GaZn₂O₈": {"HSE06": ["0", "−1"], "HISS": ["0", "−1"], "TASK": ["−1"], "r²SCAN": ["−1"]}, "charge_transition_levels": [{"charges": "0/−1", "eV": {"HSE06": 0.18, "HISS": 0.76, "TASK": -0.9}, "against amorphous In₃GaZn₂O₈": {"in the gap": ["HSE06", "HISS"], "under the valence edge": ["TASK"]}, "in_HSE06": {"both_charges_can_be_the_lowest": true, "mass_weighted_distortion_angstrom_root_u": 5.1, "from the edges of amorphous In₃GaZn₂O₈, eV": {"over_valence": 0.18, "under_conduction": 2.08}, "from the edges of amorphous HfO₂, eV": {"over_valence": 0.61, "under_conduction": 4.95}, "at the fixed atoms of charge 0": {"vertical_level_eV": 1.68, "relaxation_energy_eV": 1.5}, "eV in a cell of twice the area": 0.13}}], "charge_states": [{"charge": "0", "formation_energy_eV": {"HSE06": 7.53, "HISS": 7.85}, "in_HSE06": {"net_spin_moment_mu_B": 1, "atoms": [{"atom": "Ga261", "bonds_angstrom": {"O84": 1.869, "O128": 1.887, "O182": 1.931, "O129": 1.952, "O130": 2.269}, "iao_charge": 1.06}, {"atom": "O130", "bonds_angstrom": {"Ga11": 1.956, "Ga261": 2.269, "Hf174": 2.441}, "bond_angles_degrees": [87.6, 121.5, 145.4], "iao_charge": -0.42, "iao_charge_in_the_clean_stack": -0.81}], "new_bonds_angstrom": {"O84–Ga261": 1.87, "O128–Ga261": 1.89, "O129–Ga261": 1.95, "O130–Ga261": 2.27, "O182–Ga261": 1.93}, "largest_move_of_a_host_atom_angstrom": {"within 5 Å": 0.29, "beyond": 0.14}, "hirshfeld_spins": {"O130": 0.85}, "hyperfine_couplings_MHz": [{"atom": "O130", "isotope": "O-17", "isotropic": -49.8, "principal_values": [-318.3, 83.9, 85.2]}, {"atom": "Ga11", "isotope": "Ga-69", "isotropic": -78.3, "principal_values": [-82.2, -77.3, -75.3]}, {"atom": "O84", "isotope": "O-17", "isotropic": -13.2, "principal_values": [-34.3, -2.8, -2.4]}, {"atom": "Ga261", "isotope": "Ga-69", "isotropic": -32.0, "principal_values": [-33.5, -31.6, -31.0]}], "localised_orbitals": [{"eV": 1.3, "spin": "down", "filling": 0.0, "share_on_the_near_atoms": 0.9, "largest_shares": {"O130": 0.79}}], "included_correction_for_periodic_images_eV": 0.0, "near_atoms_angstrom": {"Ga261": [0.0, 0.0, 0.0], "O84": [1.77, 0.6, 0.03], "O128": [-1.46, -1.18, 0.13], "O182": [-0.85, 1.46, -0.94], "O129": [-0.55, 0.65, 1.76], "O130": [1.18, -1.85, -0.57], "O195": [-0.48, -0.74, -2.79], "Hf179": [-2.37, -0.85, 1.97], "Hf171": [-1.72, 2.5, 1.03], "Zn41": [2.75, 0.71, -1.67], "Zn55": [0.3, 3.04, -1.32], "In15": [-1.69, 1.0, -2.87], "O136": [0.05, 3.44, 0.64], "Hf146": [2.76, 1.61, 1.52], "O198": [2.28, 0.12, 2.8], "Hf144": [-3.01, -1.67, -1.29], "Ga11": [1.81, -2.14, -2.4], "Hf174": [2.86, -3.46, 0.15]}}, "change of HSE06's formation energy in a cell of twice the area, eV": -0.01}, {"charge": "−1", "formation_energy_eV": {"HSE06": 7.71, "HISS": 8.6, "r²SCAN": 6.9}, "in_HSE06": {"net_spin_moment_mu_B": 0, "atoms": [{"atom": "Ga261", "bonds_angstrom": {"O84": 1.901, "O128": 1.919, "O130": 2.022, "O129": 2.056, "O182": 2.058}, "iao_charge": 1.06}], "new_bonds_angstrom": {"O84–Ga261": 1.9, "O128–Ga261": 1.92, "O129–Ga261": 2.06, "O130–Ga261": 2.02, "O182–Ga261": 2.06}, "largest_move_of_a_host_atom_angstrom": {"within 5 Å": 0.28, "beyond": 0.13}, "included_correction_for_periodic_images_eV": 0.07, "near_atoms_angstrom": {"Ga261": [0.13, -0.22, -0.04], "O182": [-0.8, 1.39, -0.92], "O129": [-0.51, 0.57, 1.75], "O84": [1.78, 0.72, 0.05], "O128": [-1.5, -1.21, 0.12], "O130": [1.2, -1.87, -0.55], "O195": [-0.47, -0.75, -2.78], "Hf171": [-1.66, 2.43, 0.99], "Hf179": [-2.37, -0.87, 1.95], "Zn41": [2.74, 0.72, -1.64], "Zn55": [0.31, 3.0, -1.31], "In15": [-1.7, 0.99, -2.83], "O136": [0.08, 3.44, 0.63], "Hf146": [2.76, 1.65, 1.53], "Ga11": [1.72, -2.09, -2.31], "O198": [2.29, 0.12, 2.79], "Hf144": [-3.04, -1.69, -1.28]}}, "change of HSE06's formation energy in a cell of twice the area, eV": -0.06, "higher_forms_without_the_electronic_search": {"r²SCAN": [{"eV_higher": 0.03, "net_spin_moment_mu_B": 0, "new_bonds_angstrom": {"O84–Ga261": 1.94, "O128–Ga261": 1.9, "O130–Ga261": 1.98, "O182–Ga261": 2.05, "O195–Ga261": 2.13}}]}}], "to_add_to_HSE06's_formation_energies_eV": {"with Hf from amorphous HfO₂ that is in equilibrium with the element O": -10.39}, "charges_tried_and_not_held": {"HSE06": {"+1": "a hole lay in the stack's own filled states, wholly or in part"}, "r²SCAN": {"0": "the charge or a change of bonds went elsewhere in the stack"}}, "agreement_of_the_functionals": {"formation_energies_of_one_sign": "2 of 2"}, "run_times": ["r²SCAN relaxation in our DFT code, 8 runs (260 atoms): 135 to 4,564 s each on 16 vCPUs (AMD EPYC, Intel Xeon).", "search of the defect's forms with the learned potential PET-MAD, 2 runs (260 atoms): 215 to 308 s each on 16 vCPUs (AMD EPYC, Intel Xeon).", "r²SCAN single point with a search for lower states in our DFT code, 2 runs (260 atoms): 209 to 214 s each on 32 vCPUs (AMD EPYC).", "r²SCAN rough single points on the proposed forms in our DFT code, 4 runs (260 atoms): 203 to 860 s each on 16 vCPUs (AMD EPYC, Intel Xeon).", "relaxations with a learned potential, and not DFT, 2 runs (260 atoms): 6 to 8 s each on one shared H100.", "HSE06 relaxation in our DFT code (260 atoms): 35 s on one H200.", "HSE06 single point with a search for lower states in our DFT code (260 atoms): 1,199 s on 32 vCPUs (AMD EPYC).", "HSE06 relaxation in our DFT code, 3 runs (260 atoms): 708 to 2,044 s each on 32 vCPUs (AMD EPYC, AMD EPYC 9755, Intel Xeon).", "HSE06 single point with a search for lower states in our DFT code, 3 runs (260 atoms): 69 to 91 s each on one H100.", "HISS single point with a search for lower states in our DFT code, 2 runs (260 atoms): 86 to 92 s each on one H100.", "HISS single point with a search for lower states in our DFT code (260 atoms): 1,479 s on 32 vCPUs (AMD EPYC).", "TASK single point with a search for lower states in our DFT code, 2 runs (260 atoms): 19 to 30 s each on one H100.", "TASK single point with a search for lower states in our DFT code (260 atoms): 177 s on 32 vCPUs (AMD EPYC).", "HSE06 relaxation in our DFT code, 3 runs (520 atoms): 41 to 178 s each on one H100."]}